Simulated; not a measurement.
{"material": "amorphous SiO₂/largely crystalline HfO₂ with an oxide layer of 50% In and 50% Na", "family": "dipole layers between amorphous silica and largely crystalline hafnia", "design": {"dopant": "Na", "codopant": "In", "share": 50}, "added_cations_1e14_per_cm2": {"In": 3.63, "Na": 3.63}, "method": "Learned potentials made this structure. NEP89 quenched the two films, and PET-MAD relaxed them, and then, with every mass set to 25 u, melted the middle of the stack at 5000 K, held it at 3200 K for 4.5 ps, cooled it to 1400 K in 9 ps and then to 100 K, and relaxed it. r²SCAN at 500 eV (PAW, Γ point, dipole correction) then relaxed it for up to 12 steps, towards 0.12 eV/Å. Atoms tagged 0 stayed where the potentials put them, and those tagged 2 moved as one body. The undoped stacks' and crystalline oxides' values were calculated beforehand in the DFT code, with the same PAW files. A threshold shift is the vacuum step of a blank, which is the same stack with a layer of HfO₂, less this stack's.", "check_against_measurements": "This method missed its check: for six elements, differences between mean shifts were 0.32 V off, where 0.25 was allowed and predicting no change gives 0.44. That supports a large change's direction, and not its size. The other quantities are unchecked. No measured shift was compared for In. No measured shift was compared for Na.", "limits": "There is no silicon channel, gate metal or fixed charge, and the layer was put at the interface by hand. The potentials have no explicit long-range electrostatics. PET-MAD's energies favour large dipoles more than r²SCAN's do, so it probably exaggerates differences between layers. The slab's free faces can set its gap. The melt's height is fixed by an assumed volume for each oxide, which the added thickness mostly repeats.", "note": "This is one small glass. Its step scatters from glass to glass by 0.6 to 1.2 V, depending on the layer, so only the mean of many is a prediction. A state's shares are as the DFT code divides it among the atoms, and another division would give other shares.", "zero_of_the_shifts": "The blank only adds HfO₂ to HfO₂, which should shift nothing, yet its vacuum step lies 0.26 ± 0.05 V from that of the stack with no layer, for an unknown cause. So the zero of these shifts is unsure by about that much, and those from the blank were mostly more negative than the measured ones.", "threshold_shift_of_all_cells_V": {"mean": -0.918, "standard_error": 0.085, "cells": 128, "mean_from_the_stack_with_no_layer": -0.653}, "r2SCAN": {"vacuum_step_hafnia_less_silica_eV": -2.44, "slab_gap_eV": 3.122, "highest_filled_state_shares": {"Si": 0.02, "O": 0.93, "Hf": 0.0, "In": 0.03, "Na": 0.01}, "lowest_empty_state_shares": {"Si": 0.03, "O": 0.55, "Hf": 0.12, "In": 0.25, "Na": 0.04}, "threshold_shift_V": 0.574, "largest_force_left_eV_per_angstrom": 0.099, "dopants": {"In": {"effective_coordination_number": 4.59, "oxygen_bond_angstrom": 2.121, "share_of_its_oxygens_on_Si": 0.56, "share_of_its_oxygens_on_Hf": 0.38}, "Na": {"effective_coordination_number": 4.81, "oxygen_bond_angstrom": 2.45, "share_of_its_oxygens_on_Si": 0.58, "share_of_its_oxygens_on_Hf": 0.53}}, "Si_O_Si_bridges": 41, "oxygens_on_one_Si": 14, "O_O_bonds": 0}, "structure_from_the_learned_potentials": {"cell_angstrom": [10.5, 10.5, 29.0], "elements": "Si O O O O Si O Si O O O O O O O O Si O O O O Si Si O Si Si Si Si O O O O O O O O O Si O O O Si Si O O O Si O Si Si Si Si O O Si O O O O O O O Si Si O O Si Si O Si O O O O O O O Hf O O O O O O Hf Hf Hf Hf Hf Hf Hf O O Hf Hf Hf Hf Hf Hf Hf Hf Hf Hf O O O O O Hf O O O Hf O O Hf O O O O O O O O O O O O O Hf O O Hf O O O O O Hf O O O O O In O O Na Na O Na O Na O In O In O In O", "tags": "0000011001100101111111111000100010000001101111100111010010010100111111102211121211121211122221211111122122122111212211122212221222112222111221121111111111111111", "positions_angstrom": [[9.438, 1.567, 7.566], [3.667, 6.087, 7.726], [10.252, 8.343, 5.946], [7.912, 2.169, 7.719], [0.241, 3.894, 8.848], [9.893, 9.418, 12.139], [5.558, 0.06, 11.206], [0.986, 3.529, 7.474], [6.335, 0.138, 7.481], [6.756, 5.217, 11.482], [4.068, 2.198, 11.455], [3.45, 8.221, 9.249], [4.907, 9.695, 5.589], [1.502, 2.231, 10.76], [9.073, 8.654, 8.445], [1.342, 5.819, 13.765], [1.666, 5.637, 12.147], [2.194, 0.503, 15.215], [0.365, 5.26, 11.209], [3.871, 8.993, 14.135], [1.949, 2.964, 15.963], [6.281, 6.676, 10.938], [5.704, 1.819, 14.89], [8.404, 9.652, 12.705], [9.984, 4.854, 9.911], [6.342, 1.71, 7.836], [2.511, 9.424, 8.659], [1.383, 8.343, 6.149], [6.468, 3.246, 14.775], [2.467, 2.821, 7.596], [5.47, 8.047, 7.529], [5.261, 2.635, 7.02], [6.681, 2.552, 11.599], [9.355, 0.16, 6.786], [1.267, 4.969, 6.8], [10.402, 2.577, 6.71], [9.43, 6.233, 9.186], [3.481, 10.419, 6.001], [10.253, 1.352, 8.96], [1.785, 10.302, 9.783], [5.344, 6.403, 9.64], [2.72, 5.62, 6.479], [2.613, 2.764, 11.818], [8.758, 3.91, 10.448], [5.768, 1.881, 9.337], [2.338, 7.052, 11.777], [7.206, 6.996, 15.398], [7.583, 8.795, 6.201], [6.082, 9.27, 6.666], [5.515, 1.62, 10.912], [2.54, 2.037, 14.804], [8.999, 7.698, 9.746], [2.229, 6.995, 5.716], [10.351, 0.38, 11.476], [9.071, 9.065, 6.857], [2.196, 9.582, 5.43], [8.966, 3.726, 15.616], [1.453, 8.596, 7.755], [3.56, 4.339, 5.813], [7.526, 7.566, 10.378], [3.37, 10.364, 7.641], [9.94, 8.33, 10.918], [4.518, 7.212, 8.538], [3.714, 2.834, 6.5], [4.153, 2.264, 14.699], [6.143, 0.599, 13.93], [7.852, 4.108, 14.542], [7.612, 3.868, 11.589], [1.983, 2.273, 13.287], [0.702, 0.934, 10.203], [2.679, 4.365, 11.899], [3.457, 1.497, 5.57], [0.23, 9.795, 21.543], [3.735, 2.021, 21.751], [6.032, 6.561, 16.453], [5.536, 7.416, 12.121], [5.442, 3.31, 19.921], [7.233, 0.548, 23.132], [5.651, 5.768, 19.378], [7.229, 9.794, 21.545], [9.077, 0.836, 15.532], [3.949, 8.808, 17.791], [2.002, 3.411, 19.802], [5.481, 6.955, 23.563], [5.408, 7.348, 18.2], [3.733, 0.547, 23.13], [7.282, 4.385, 19.482], [7.235, 9.856, 19.491], [1.948, 7.41, 18.139], [1.981, 8.386, 22.027], [8.982, 3.139, 22.047], [8.98, 4.513, 23.516], [1.983, 1.698, 23.567], [9.121, 7.51, 18.036], [5.482, 8.385, 22.027], [0.09, 10.272, 19.327], [1.904, 2.247, 18.038], [5.339, 2.118, 18.108], [3.428, 9.663, 15.946], [3.681, 4.805, 19.432], [3.639, 10.085, 19.432], [7.231, 5.805, 23.142], [3.731, 5.806, 23.141], [5.403, 8.598, 19.924], [8.981, 6.954, 23.562], [5.48, 9.76, 23.494], [0.391, 0.967, 17.672], [1.979, 4.513, 23.516], [5.483, 3.137, 22.048], [0.38, 9.11, 13.398], [7.19, 8.472, 18.027], [3.532, 0.844, 17.666], [0.231, 5.804, 23.14], [2.082, 8.246, 16.058], [3.73, 4.545, 21.562], [0.232, 0.548, 23.13], [8.693, 0.616, 18.954], [6.706, 8.371, 14.665], [0.202, 3.51, 17.894], [0.23, 4.546, 21.561], [5.481, 4.513, 23.516], [7.232, 4.547, 21.561], [1.933, 0.716, 19.639], [0.232, 2.023, 21.752], [8.984, 9.758, 23.495], [1.98, 6.954, 23.561], [3.828, 3.473, 17.882], [3.732, 7.269, 21.746], [0.231, 7.268, 21.744], [8.982, 8.384, 22.028], [0.308, 6.263, 17.783], [9.026, 3.47, 19.995], [1.984, 3.137, 22.047], [8.983, 1.697, 23.569], [7.231, 7.268, 21.744], [7.234, 2.023, 21.753], [8.678, 5.844, 19.092], [1.935, 5.914, 19.642], [0.154, 4.783, 19.38], [5.484, 1.698, 23.57], [1.983, 9.76, 23.496], [3.632, 6.241, 17.847], [9.002, 8.683, 19.894], [3.727, 9.794, 21.542], [2.031, 7.887, 13.632], [5.558, 0.584, 19.363], [8.404, 3.751, 13.037], [10.004, 1.993, 13.329], [4.29, 4.798, 15.903], [2.13, 8.624, 19.779], [0.292, 9.896, 15.817], [5.881, 1.201, 16.382], [0.427, 4.87, 15.706], [8.639, 7.327, 16.113], [9.076, 2.179, 17.154], [0.207, 8.805, 17.955], [7.875, 10.06, 14.636], [7.423, 5.676, 14.477], [5.499, 9.293, 12.771], [7.177, 3.067, 17.934]]}, "structure_after_r2SCAN": {"cell_angstrom": [10.5, 10.5, 29.0], "elements": "Si O O O O Si O Si O O O O O O O O Si O O O O Si Si O Si Si Si Si O O O O O O O O O Si O O O Si Si O O O Si O Si Si Si Si O O Si O O O O O O O Si Si O O Si Si O Si O O O O O O O Hf O O O O O O Hf Hf Hf Hf Hf Hf Hf O O Hf Hf Hf Hf Hf Hf Hf Hf Hf Hf O O O O O Hf O O O Hf O O Hf O O O O O O O O O O O O O Hf O O Hf O O O O O Hf O O O O O In O O Na Na O Na O Na O In O In O In O", "tags": "0000011001100101111111111000100010000001101111100111010010010100111111102211121211121211122221211111122122122111212211122212221222112222111221121111111111111111", "positions_angstrom": [[9.438, 1.567, 7.566], [3.667, 6.087, 7.726], [10.252, 8.343, 5.946], [7.912, 2.169, 7.719], [0.241, 3.894, 8.848], [9.888, 9.446, 12.089], [5.578, 0.042, 11.109], [0.986, 3.529, 7.474], [6.335, 0.138, 7.481], [6.721, 5.144, 11.424], [4.124, 2.216, 11.422], [3.45, 8.221, 9.249], [4.907, 9.695, 5.589], [1.549, 2.236, 10.673], [9.073, 8.654, 8.445], [1.557, 5.853, 13.626], [1.715, 5.668, 11.982], [2.285, 0.64, 14.994], [0.323, 5.216, 11.222], [3.92, 9.062, 13.887], [2.022, 3.106, 15.787], [6.283, 6.621, 10.914], [5.801, 1.961, 14.731], [8.394, 9.664, 12.659], [9.972, 4.85, 9.888], [6.342, 1.71, 7.836], [2.511, 9.424, 8.659], [1.383, 8.343, 6.149], [6.534, 3.41, 14.614], [2.467, 2.821, 7.596], [5.47, 8.047, 7.529], [5.261, 2.635, 7.02], [6.748, 2.486, 11.585], [9.355, 0.16, 6.786], [1.267, 4.969, 6.8], [10.402, 2.577, 6.71], [9.43, 6.233, 9.186], [3.481, 10.419, 6.001], [10.253, 1.352, 8.96], [1.785, 10.288, 9.792], [5.347, 6.388, 9.622], [2.72, 5.62, 6.479], [2.673, 2.844, 11.663], [8.735, 3.886, 10.345], [5.776, 1.924, 9.323], [2.261, 7.115, 11.546], [7.306, 7.126, 15.206], [7.583, 8.795, 6.201], [6.082, 9.27, 6.666], [5.553, 1.612, 10.879], [2.63, 2.185, 14.64], [8.991, 7.695, 9.735], [2.229, 6.995, 5.716], [10.354, 0.418, 11.455], [9.071, 9.065, 6.857], [2.196, 9.582, 5.43], [9.045, 3.912, 15.475], [1.453, 8.596, 7.755], [3.56, 4.339, 5.813], [7.529, 7.535, 10.392], [3.37, 10.364, 7.641], [9.931, 8.345, 10.893], [4.518, 7.212, 8.538], [3.714, 2.834, 6.5], [4.244, 2.398, 14.574], [6.183, 0.703, 13.804], [7.934, 4.247, 14.387], [7.626, 3.832, 11.506], [2.042, 2.474, 13.157], [0.719, 0.94, 10.177], [2.751, 4.446, 11.611], [3.457, 1.497, 5.57], [0.317, 10.038, 21.285], [3.822, 2.264, 21.494], [6.217, 6.629, 16.32], [5.556, 7.344, 12.127], [5.523, 3.545, 19.676], [7.32, 0.792, 22.874], [5.731, 6.01, 19.172], [7.316, 10.038, 21.287], [9.157, 1.004, 15.339], [4.088, 9.041, 17.526], [2.105, 3.64, 19.573], [5.568, 7.199, 23.305], [5.508, 7.563, 17.963], [3.82, 0.79, 22.873], [7.36, 4.625, 19.225], [7.325, 10.088, 19.229], [2.022, 7.612, 17.885], [2.068, 8.629, 21.77], [9.069, 3.382, 21.79], [9.067, 4.756, 23.259], [2.07, 1.942, 23.309], [9.208, 7.732, 17.778], [5.569, 8.629, 21.77], [0.205, 10.469, 19.074], [2.001, 2.453, 17.83], [5.42, 2.352, 17.882], [3.532, 9.79, 15.663], [3.772, 5.036, 19.176], [3.75, 10.308, 19.169], [7.318, 6.048, 22.884], [3.818, 6.049, 22.884], [5.502, 8.825, 19.672], [9.068, 7.198, 23.305], [5.567, 10.003, 23.237], [0.489, 1.168, 17.45], [2.066, 4.756, 23.258], [5.57, 3.381, 21.79], [0.395, 9.129, 13.327], [7.28, 8.713, 17.758], [3.64, 1.083, 17.454], [0.318, 6.048, 22.883], [2.186, 8.387, 15.838], [3.817, 4.789, 21.304], [0.32, 0.792, 22.873], [8.792, 0.842, 18.714], [6.695, 8.503, 14.556], [0.295, 3.713, 17.68], [0.318, 4.79, 21.303], [5.568, 4.757, 23.258], [7.319, 4.791, 21.304], [2.032, 0.931, 19.414], [0.319, 2.267, 21.494], [9.072, 10.001, 23.238], [2.067, 7.198, 23.303], [3.924, 3.717, 17.632], [3.819, 7.512, 21.488], [0.318, 7.512, 21.486], [9.069, 8.628, 21.77], [0.381, 6.471, 17.535], [9.102, 3.707, 19.744], [2.071, 3.381, 21.79], [9.07, 1.941, 23.312], [7.318, 7.512, 21.487], [7.321, 2.266, 21.495], [8.75, 6.074, 18.83], [2.015, 6.136, 19.387], [0.225, 5.007, 19.124], [5.572, 1.941, 23.312], [2.07, 10.004, 23.238], [3.734, 6.478, 17.609], [9.086, 8.907, 19.639], [3.814, 10.037, 21.285], [2.098, 7.956, 13.413], [5.658, 0.818, 19.14], [8.484, 3.8, 12.916], [10.1, 2.102, 13.188], [4.422, 5.031, 15.602], [2.214, 8.858, 19.512], [0.379, 10.043, 15.561], [6.047, 1.369, 16.227], [0.546, 4.991, 15.502], [8.744, 7.556, 15.852], [9.156, 2.357, 16.966], [0.291, 9.012, 17.697], [7.898, 10.197, 14.573], [7.546, 5.827, 14.268], [5.668, 9.267, 12.639], [7.252, 3.302, 17.706]]}, "run_times": ["melt and quench of 2 cells with the learned potential PET-MAD, 64 runs (160 atoms): 1,886 to 6,805 s each on 4 vCPUs (AMD EPYC, Intel Xeon).", "r²SCAN relaxation, 128 runs (160 atoms): 115 to 591 s each on 16 vCPUs (AMD EPYC, Intel Xeon).", "HSE06 single point, 4 runs (160 atoms): 429 to 851 s each on 16 vCPUs (AMD EPYC, Intel Xeon)."]}